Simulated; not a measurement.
{"formula": "Ca2NiCoSi4O12", "space_group": "C2", "property": "lattice thermal conductivity", "of": {"temperature_K": 300}, "method": {"name": "the phonons' Boltzmann equation with three-phonon, four-phonon and isotope scattering but none by spins, and wave-like tunnelling between branches, on forces from r²SCAN+U", "program": "The DFT code, phono3py 4.13 and FourPhonon 1.3, with our own scripts for the force constants", "known_error": "In our test of r²SCAN near 300 K on 44 crystals that are bonded in three dimensions, it lay typically 13% above single crystals' measured values and 50% above polycrystals', and one in ten was off by a factor of 2. None of those was a metal or a magnet, or held hydrogen."}, "notes": ["The crystal is taken as perfectly ordered, and any mixing of its elements on one kind of site, as in a solid solution, would usually lower the conductivity, and greatly if their masses differ widely.", "The conductivity is a mean over directions, for the perfect lattice as it is at 0 K, whether or not that survives to this temperature.", "The force constants were fitted to the forces in 70 randomly displaced supercells, with Born charges found by perturbation theory with PBEsol+U, on the crystal as relaxed in that, with a U of 3.32 eV on Co and 6.2 eV on Ni.", "The strongest bonds set the cubic forces' share, which says little of a loosely held atom.", "The carriers' medians are weighted by the heat that each mode carries, and that of the free path needn't be the product of the other two. These medians follow whichever modes still carry the heat, so more scattering can raise them.", "Branches are counted from the lowest at each wavevector.", "The phonons' mesh has 350 wavevectors, and a listed mode's share of the heat is that of all its equivalent wavevectors together. The modes nearest Γ also stand for the longer waves that the mesh misses, so their shares, and those of the lowest frequencies, depend on the mesh.", "Tunnelling between branches is in the conductivity, and is left out of the shares of the heat and of the medians.", "An element's sites are numbered in the order in which the structure lists them.", "The heat capacity and the diffusivity too are the vibrations' alone.", "Wavevectors q are in the reciprocal axes of the conventional cell.", "The remaining notes are on the crystal's structure and ground state.", "In our tests on oxides, the gap in r²SCAN with a U missed measured ones by 0.5 eV on average, and was about as often too wide as too narrow.", "r²SCAN+U can choose the wrong magnetic order, or give one to a crystal that really has none."], "caution": "Some of these results are doubtful; see the notes after them.", "values": {"conductivity_W_per_m_K": 7.3, "conductivity_by_axis_W_per_m_K": {"a": 6.2, "b": 5.4, "c": 10}, "isotopically_pure_conductivity_W_per_m_K": 7.3, "conductivity_in_100_nm_grains_W_per_m_K": 5.3, "conductivity_by_axis_within_one_100_nm_grain_W_per_m_K": {"a": 4.2, "b": 3.8, "c": 7.9}, "frequency_below_which_heat_is_carried_in_100_nm_grains_cm-1": {"50%": 118, "90%": 317}, "percent_of_heat_by_the_lowest_three_branches_in_100_nm_grains": 52, "lattice_thermal_diffusivity_mm2_per_s": 2.9, "isochoric_heat_capacity_MJ_per_m3_K": 2.54, "heat_carriers": {"median_free_path_nm": 26, "median_speed_km_per_s": 3.8, "median_lifetime_ps": 5.9, "percent_of_heat_capacity_that_carries_half_the_heat": 1.0}, "frequency_below_which_heat_is_carried_cm-1": {"50%": 88, "90%": 263}, "percent_of_heat_by_frequency_cm-1": {"0 to 50": 17, "50 to 100": 40, "100 to 150": 14, "150 to 200": 10, "200 to 250": 8, "250 to 300": 3, "300 to 350": 2, "350 to 400": 1, "400 to 450": 1, "over 450": 4}, "percent_of_heat_by_branch": {"1": 21, "2": 22, "3": 21, "4": 4, "5": 2, "6": 2, "7 to 60": 28}, "modes_that_carry_the_most_heat": [{"branch": 3, "at": "q = (1/5, 0, 0)", "equivalent_wavevectors": 2, "frequency_cm-1": 55, "speed_km_per_s": 7.6, "lifetime_ps": 36, "percent_of_heat": 5.1}, {"branch": 1, "at": "q = (1/5, 1/5, 0)", "equivalent_wavevectors": 4, "frequency_cm-1": 38, "speed_km_per_s": 3.6, "lifetime_ps": 43, "percent_of_heat": 2.6}, {"branch": 3, "at": "q = (0, 0, 1/7)", "equivalent_wavevectors": 2, "frequency_cm-1": 78, "speed_km_per_s": 7.6, "lifetime_ps": 13, "percent_of_heat": 2.6}, {"branch": 3, "at": "q = (0, 1/5, 0)", "equivalent_wavevectors": 2, "frequency_cm-1": 51, "speed_km_per_s": 6.7, "lifetime_ps": 20, "percent_of_heat": 2.5}, {"branch": 2, "at": "q = (0, 0, 1/7)", "equivalent_wavevectors": 2, "frequency_cm-1": 41, "speed_km_per_s": 4.2, "lifetime_ps": 41, "percent_of_heat": 2.5}, {"branch": 3, "at": "q = (0, 1/5, 1/7)", "equivalent_wavevectors": 4, "frequency_cm-1": 92, "speed_km_per_s": 6.7, "lifetime_ps": 9.0, "percent_of_heat": 2.1}, {"branch": 2, "at": "q = (0, 1/5, 0)", "equivalent_wavevectors": 2, "frequency_cm-1": 34, "speed_km_per_s": 4.2, "lifetime_ps": 42, "percent_of_heat": 2.1}, {"branch": 3, "at": "q = (1/5, 1/5, 0)", "equivalent_wavevectors": 4, "frequency_cm-1": 76, "speed_km_per_s": 6.9, "lifetime_ps": 7.8, "percent_of_heat": 1.7}], "heat_capacity_weighted_anharmonic_linewidth_percent_of_frequency": 1.4, "cubic_forces_at_classical_thermal_displacements_percent_of_harmonic": 14, "four_phonon_percent_of_heat_carrying_phonons_scattering": 7, "tunnelling_percent_of_conductivity": 8}, "structure": {"cell": {"a": 9.801, "b": 8.915, "c": 5.249, "beta": 105.81}, "sites": [["Ca", "2a", 0, 0, 0], ["Ca", "2b", 0, 0.4039, 0.5], ["Ni", "2a", 0, 0.6106, 0], ["Co", "2b", 0, 0.7936, 0.5], ["Si", "4c", 0.2131, 0.1092, 0.521], ["Si", "4c", 0.2124, 0.295, 0.0194], ["O", "4c", 0.1167, 0.6134, 0.3915], ["O", "4c", 0.1174, 0.7893, 0.8982], ["O", "4c", 0.1386, 0.4524, 0.9284], ["O", "4c", 0.1398, 0.952, 0.4283], ["O", "4c", 0.1482, 0.1832, 0.755], ["O", "4c", 0.1498, 0.2208, 0.2561]], "relaxed_in": "r²SCAN+U (U = 2.4 eV on Ni and 2.3 eV on Co)", "starting_structure": "a calculated one from the Materials Project"}, "ground_state": {"method": "r²SCAN+U", "program": "dft", "energy_above_hull_meV_per_atom": 0, "magnetic_order": "antiferromagnetic"}, "notes_on_the_results": {"notes": ["Those differ slightly, which adds to the error of any difference between the runs, and can by itself fail a check.", "The forces are those of the antiferromagnetic state that was calculated, at 0 K. Its spins or orbitals then have less symmetry than the crystal, so the fit averages the force constants over their domains, and misses the harmonic forces by 0.8%. Heat that the spins carry is left out, and so is their scattering of phonons. That scattering would lower the lattice's part, above all where the spins are disordered. In our test at 300 K, MnF₂, MnO and MnTe, and NiO and Fe₂O₃ with a U, came out at 0.7 to 1.4 times their measured conductivities, but Cr₂O₃ at 3.4 times.", "The conductivity would be 7% higher without four-phonon scattering, and unchanged in the relaxation-time approximation.", "Our own correction for the longest sound waves, which phono3py's mesh samples poorly, gives 14% of the conductivity.", "The grains' walls are taken to scatter every phonon. The conductivity in grains includes 0.56 W/(m K) of tunnelling, which was calculated again with the walls' scattering added to the modes' widths. The values by axis within one grain include tunnelling.", "Tunnelling isn't calculated again for the mean values without four-phonon scattering and with one isotope of each element, but is held at 0.56 W/(m K).", "By the fitted force constants, the lowest optical mode at Γ is 111 cm⁻¹, with 69% of its kinetic energy on Ca (43% on Ca2 and 27% on Ca1), 13% on O and 12% on Si; and the lowest mode of the waves that double the cell, at q = (1/2, 1/2, 0), is 79 cm⁻¹, with 28% of its kinetic energy on Ca (15% on Ca2 and 14% on Ca1), 28% on O, 17% on Si, 14% on Co and 13% on Ni. A mode can be low because its atoms are heavy, so these shares needn't show which atom is held most loosely.", "A separate calculation of its harmonic spectrum, by frozen waves, found no imaginary mode at its own wavevectors."]}, "run_times": {"this_property": ["Drawing of randomly displaced supercells: 6 s on 4 vCPUs (AMD EPYC).", "r²SCAN+U single point, 72 runs (spin-polarised): from 38 s (120 atoms, 2 k-points) to 11 min (200 atoms, 4 k-points) on 16 vCPUs (AMD EPYC), summing to 3.4 h.", "r²SCAN+U single point, with its SCF unconverged (200 atoms, 4 k-points, spin-polarised): 94 min on 16 vCPUs (AMD EPYC).", "r²SCAN+U single point (200 atoms, 4 k-points, spin-polarised): 79 min on 32 vCPUs (Intel Xeon).", "r²SCAN+U single point (200 atoms, 1 k-point, spin-polarised): 18 min on 16 vCPUs (AMD EPYC).", "PBEsol+U single point, 2 runs (40 atoms, 24 k-points, spin-polarised): 16 to 28 s each on 16 vCPUs (AMD EPYC).", "PBEsol+U search for the lowest filling of the orbitals (40 atoms, 6 k-points, spin-polarised, light settings): 2.1 min on 4 vCPUs (AMD EPYC).", "PBEsol+U relaxation, 2 runs (40 atoms, spin-polarised): 47 s (24 k-points, 7 steps) and 52 s (84 k-points, 2 steps) on 16 vCPUs (AMD EPYC).", "PBEsol+U single point with band energies, 2 runs (40 atoms, 84 k-points, spin-polarised): 65 s (bands at 28 k-points) and 1.7 min (bands at 68 k-points) on 16 vCPUs (AMD EPYC).", "PBEsol+U DFPT permittivity and Born charges with their ground state (40 atoms, 24 k-points, 48-point k-mesh for the field's response in a reduced basis, spin-polarised): 8.2 min on 16 vCPUs (AMD EPYC).", "phono3py and FourPhonon, phonon Boltzmann transport with three-phonon scattering and randomly sampled four-phonon processes, after a fit of force constants to given forces (20 atoms, 350 three-phonon q-points): 13 min on 16 vCPUs (AMD EPYC).", "Together these used 133 vCPU-hours."]}}